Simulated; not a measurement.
{"formula": "Ba2Ag2CuZnF14", "space_group": "C2/c", "property": "Bader charges", "method": {"name": "r²SCAN+U (U = 3 eV on Cu), with Bader's analysis of the density", "program": "our DFT code", "known_error": "In our tests on over 100 crystals, our DFT code's and VASP's mean charges of an element differed by 0.01 e in the median, and by about 0.3 e at most, in perchlorates, where our DFT code's match a calculation with all the electrons."}, "notes": ["Sites are numbered by element in the order of the structure's list, and are given only where an element's atoms differ by 0.05 e or more.", "A Bader charge is not an oxidation state: in a salt it's usually smaller, and in an alloy it also counts how the atoms share the space.", "Our own script averages the atoms' charges, and gives any maximum of the density on a bond between two like atoms of a non-metal or metalloid to those atoms.", "The remaining notes are on the crystal's structure and ground state.", "r²SCAN+U can choose the wrong magnetic order, or give one to a crystal that really has none.", "Where Cu is beyond divalent, the gap and the moments can be false: r²SCAN with a U gave both to LaCuO₃, whose films are paramagnetic metals (Wang et al., arXiv:2504.07369, 2025)."], "caution": "The crystal's structure or ground state is in some doubt; see the notes after the results.", "values": {"mean_charges_e": {"Ag": 1.56, "Ba": 1.76, "Cu": 1.46, "Zn": 1.54, "F": -0.69}, "charges_of_unlike_sites_e": {"F1": -0.68, "F2": -0.75, "F3": -0.67, "F4": -0.69, "F5": -0.68, "F6": -0.67, "F7": -0.67}, "mean_basin_volumes_Å3": {"Ag": 12.3, "Ba": 23.0, "Cu": 9.0, "Zn": 9.3, "F": 13.2}}, "structure": {"cell": {"a": 14.109, "b": 5.235, "c": 14.85, "beta": 90.51}, "sites": [["Ag", "8f", 0.1169, 0.4823, 0.3732], ["Ba", "8f", 0.1847, 0.4222, 0.1206], ["Cu", "4a", 0, 0, 0], ["Zn", "4e", 0, 0.9481, 0.25], ["F", "8f", 0.0131, 0.3675, 0.6669], ["F", "8f", 0.0424, 0.0889, 0.1181], ["F", "8f", 0.0757, 0.3057, 0.494], ["F", "8f", 0.1108, 0.1771, 0.281], ["F", "8f", 0.1372, 0.2003, 0.9553], ["F", "8f", 0.1773, 0.3058, 0.7713], ["F", "8f", 0.2463, 0.1001, 0.5877]], "relaxed_in": "r²SCAN+U (U = 3 eV on Cu)", "starting_structure": "a calculated one from the Materials Project"}, "ground_state": {"method": "r²SCAN+U", "program": "our DFT code", "energy_above_hull_meV_per_atom": 43, "magnetic_order": "antiferromagnetic"}, "notes_on_the_results": {"notes": ["The remaining notes are on the crystal's structure and ground state.", "The crystal has moments on Ag, which has no U, and in our tests on such compounds the gap in r²SCAN+U was typically a third of HSE06's."]}, "run_times": {"this_property": ["Our DFT code, r²SCAN+U single point with Bader charges (80 atoms, 48 k-points, spin-polarised): 4.5 min on 32 vCPUs (Intel Xeon)."]}}